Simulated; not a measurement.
{"formula": "TlHBr", "space_group": "Immm", "property": "effective masses", "method": {"name": "r²SCAN+rVV10 without spin–orbit coupling or phonons, as the bare bands' conductivity masses, averaged over each edge's carriers at 300 K", "program": "The DFT code and BoltzTraP2 26.3.1", "known_error": "Without spin–orbit coupling, masses in compounds of Tl, Pb, Bi, Po or At can be far off, and in our tests on two lead chalcogenides were about four times the measured ones or more."}, "notes": ["The layers lie in the ab plane.", "A carrier's mass is the harmonic mean over directions.", "The distance to the next band is the least at one k-point, among the states within 0.1 eV of the edge.", "Spin–orbit coupling on its heavy atoms can change the masses markedly.", "Coordinates of k are in the reciprocal axes of the conventional cell.", "The remaining notes are on the crystal's structure and ground state.", "Without spin–orbit coupling, the gap in r²SCAN+rVV10 of a halide of Tl or Pb is typically about 10% too narrow.", "With spin–orbit coupling a gap in r²SCAN+rVV10 is usually too narrow, so it needn't be nearer the real one than the gap without."], "structure": {"cell": {"a": 4.522, "b": 4.714, "c": 15.287}, "sites": [["Tl", "4i", 0, 0, 0.3631], ["H", "4e", 0.4172, 0, 0], ["Br", "4i", 0, 0, 0.1625]], "relaxed_in": "r²SCAN+rVV10", "starting_structure": "a calculated one from the Alexandria database"}, "values": {"electron_mass_mₑ": 0.49, "electron_masses_by_direction_mₑ": {"along a": 0.34, "along b": 0.34, "along c": 3.6}, "electron_mass_within_layers_mₑ": 0.34, "electron_density_of_states_mass_mₑ": 1.1, "effective_density_of_conduction_states_at_300_K_per_cm3": 2.8e+19, "conduction_bottom_at": "near k = (0.46, 0, 0)", "distance_to_the_next_conduction_band_eV": 0.58, "hole_mass_mₑ": 0.73, "hole_masses_by_direction_mₑ": {"along a": 0.44, "along b": 0.56, "along c": 23}, "hole_mass_within_layers_mₑ": 0.49, "hole_density_of_states_mass_mₑ": 1.7, "effective_density_of_valence_states_at_300_K_per_cm3": 5.5e+19, "valence_top_at": "near k = (0, 0.52, 0)", "distance_to_the_next_valence_band_eV": 0.23}, "ground_state": {"method": "r²SCAN+rVV10", "program": "dft", "energy_above_hull_meV_per_atom": 51, "magnetic_order": "none"}, "run_times": {"this_property": ["r²SCAN+rVV10 single point with band energies (6 atoms, 64 k-points, bands at 65 k-points): 12 s on 4 vCPUs (Intel Xeon).", "r²SCAN+rVV10 single point with band energies, 5 runs (6 atoms, 64 k-points): from 4 s (bands at 254 k-points) to 9 s (bands at 320 k-points) on 16 vCPUs, summing to 35 s.", "BoltzTraP2, band interpolation and Boltzmann transport (6 atoms, 3 bands, 769 irreducible k-points): 22 s on 4 vCPUs (AMD EPYC).", "Together these used 12 vCPU-minutes."]}}